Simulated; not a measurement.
{"formula": "LaRuC2", "space_group": "Amm2", "property": "optical response and colour of a metal", "method": {"name": "r²SCAN", "program": "dft", "known_error": "In our tests on 21 metals, its reflectance near 633 nm missed the measured one by 4 percentage points in the median, but by 19 to 28 in copper, TiN and AuAl₂, and in an earlier test by 38 in VN."}, "notes": ["The spectrum is that of independent particles, without local fields or spin–orbit coupling. The free electrons' damping isn't calculated, but taken as 0.1 eV. The transitions between bands are smeared by 0.1 eV, and their lifetimes, which would smooth peaks and dips, are left out.", "A reflectance is a flat surface's at normal incidence, and the colour is that of its mirror reflection in daylight. They and ε are means over polarisations. The film is free-standing and has that mean ε, and the sunlight is AM1.5G. The sphere is far smaller than the wavelength, and a value for a range is a mean over photon energy.", "r²SCAN misplaces the f levels of La, so the transitions from or to them are unreliable.", "The lowest plasmon is taken as the first energy at which ε₁ rises through zero with an ε₂ under 2, or under 5 if that zero is sharp. The strongest peak of energy loss can lie far higher. Over 8 eV ε₁ often grazes zero, so the plasmon can be many eV wide, and another zero could have counted. Its energy hasn't been tested against measurement."], "caution": "The crystal's structure or ground state is in some doubt; see the notes after the results.", "values": {"unscreened_plasma_energy_of_free_electrons_eV": 3.51, "least_unscreened_plasma_energy_over_polarisations_eV": 1.01, "polarisation_of_plasmon_and_onset": "along c", "lowest_plasmon_eV": 11.1, "interband_onset_eV": 0.59, "reflectance_percent": {"450 nm": 41, "550 nm": 42, "633 nm": 45, "650 nm": 47}, "permittivity_at_633_nm": {"ε1": 5.2, "ε2": 16}, "interband_ε2": {"0.5 eV": 1.4, "0.75 eV": 3.9, "1 eV": 15, "1.25 eV": 18, "1.5 eV": 20, "2 eV": 15, "3 eV": 13, "5 eV": 7.4}, "colour_CIELAB": {"L*": 72, "a*": 1, "b*": 2, "C*": 2}, "sunlight_absorbed_by_an_opaque_piece_percent": 53, "daylight_through_a_10_nm_film_percent": 30, "width_of_hyperbolic_range_eV": 0.43, "absorption_of_a_small_sphere_in_water_um2_per_um3": {"400 to 700 nm": 15, "700 to 1350 nm": 4.7}, "mean_interband_ε2_from_800_to_2500_nm": 12}, "structure": {"cell": {"a": 4.098, "b": 4.747, "c": 6.262}, "sites": [["La", "2a", 0, 0, 0], ["Ru", "2b", 0.5, 0, 0.3813], ["C", "4e", 0.5, 0.1454, 0.7034]], "relaxed_in": "r²SCAN", "starting_structure": "a calculated one from the Alexandria database"}, "ground_state": {"method": "r²SCAN", "program": "dft", "energy_above_hull_meV_per_atom": 44, "magnetic_order": "none"}, "notes_on_the_results": {"notes": ["The free electrons' plasma energy is 3.51 eV (1.0 along a, 3.9 along b and 4.6 along c). The plasmon is given for light polarised along c, where the crystal conducts best. That polarisation's ε₁ first rises through zero at 0.83 eV, but with an ε₂ of 11 that is too damped to count as a plasmon. The lowest zero that is sharp, or has little loss, is the plasmon at 11.10 eV.", "Up to 8 eV, the mean ε₂ of the transitions between bands has local peaks of 20 at 1.5 eV and 9.0 at 5.9 eV. For light polarised along c, the ε₂ of the transitions between bands first reaches 1 at 0.59 eV. A clear window, in which it stays under 1 just above the plasmon, is looked for only where the plasmon lies under 5 eV.", "At 633 nm, by axis, ε is 0.97 + 11i along a, 13 + 24i along b and 1.4 + 12i along c. Depending on the polarisation, it reflects 42% along a, 52% along b and 43% along c, a contrast of 10 points.", "The absorption of a small sphere of it in water has no strong, clear peak between 0.5 and 5 eV, but rises to 37 μm² per μm³ by 5 eV. The sphere's plasmon needs ε₁ near −3.5 and a small ε₂.", "From 0.3 eV, the lowest energy that is looked at, to 0.73 eV the crystal is hyperbolic: ε₁ is negative for one polarisation and positive for another, and in both larger in size than ε₂. The loss matters least at 0.49 eV, where ε is 22 + 3.6i along a, −37 + 13i along b and −61 + 18i along c. Its upper end is set by the negative ε₁, and just beyond it ε is −9.1 + 9.2i along c.", "The remaining notes are on the crystal's structure and ground state.", "Another structure of this formula, one built by analogy with a form of GdRuC₂, in space group Cmcm, lies 18 meV per atom below the crystal."]}, "run_times": {"this_property": ["r²SCAN single point with independent-particle optics (4 atoms, 972 k-points, 486-point k-mesh for the optics, 55 bands, k·p interpolation between the k-points): 44 s on 4 vCPUs (AMD EPYC)."]}}